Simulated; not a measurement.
{"formula": "Zr2TiTe6", "space_group": "C2/m", "property": "orbital make-up of the electronic states", "method": {"name": "r²SCAN+rVV10, with Löwdin's projections of the states", "program": "our DFT code", "known_error": "In our tests on 61 crystals, our DFT code and VASP agreed within 0.05 eV on a centre and 1 point on a share nine times in ten, but another choice of orbitals often changes a share by 10 to 60% of itself, and typically moves a centre by 0.1 eV, or by 0.3 for an early metal's d and 0.7 for a metal's p."}, "notes": ["Our DFT code projects the states on free atoms' orbitals, made orthogonal by Löwdin's method, and our own script averages over energy, so counts and shares are approximate.", "A shell's centre is the mean energy of the middle 80% of its filled states, over all its element's atoms, and its marks are the means around their 10% and 90% points. Its count includes its share of the bonds, so a formally empty shell has one too.", "Energies are from the Fermi level, and states are counted down to −17 eV. A shell may have gaps between its marks, so its centre is a mean and needn't be a level. Weight in a distant band can pull a mark far out, and the centre too.", "Densities of states are of both spins, and are converged to about 5%, except beside narrow peaks and in dips. Those at the Fermi level are averaged over about 0.1 eV, so beside a steep edge they take in its tail.", "The rest of the states lies in shells that aren't named, such as most elements' outer s, or in no orbital, as between the atoms. Most metals' empty p shells aren't projected on, so their neighbours' counts and shares take in part of that weight.", "These states are calculated without spin–orbit coupling, which would split Te 5p."], "values": {"filled_shells": {"Zr 4d": {"electrons_per_atom": 2.9, "centre_eV": null, "lower_mark_eV": null, "upper_mark_eV": -1.2}, "Ti 3d": {"electrons_per_atom": 2.7, "centre_eV": -2.4, "lower_mark_eV": -5.5, "upper_mark_eV": -0.9}, "Te 5s": {"electrons_per_atom": 1.8, "centre_eV": -11.13, "lower_mark_eV": -11.8, "upper_mark_eV": -8.6}, "Te 5p": {"electrons_per_atom": 4.4, "centre_eV": -2.73, "lower_mark_eV": -4.4, "upper_mark_eV": -1.1}}, "states_at_the_fermi_level_per_eV_per_atom": 0.29, "mean_states_per_eV_per_atom_in_ranges_from_the_fermi_level": {"−1.5 to 0 eV": 0.46, "−0.3 to 0 eV": 0.2, "0 to 0.3 eV": 0.41, "0 to 1.5 eV": 0.75}, "shares_at_the_fermi_level_percent": {"Te 5p": 34, "Ti 3d": 31, "Zr 4d": 30, "Te 5s": 1, "the rest": 3}, "states_at_the_fermi_level_per_eV_per_atom_of_its_element": {"Zr 4d": 0.4, "Ti 3d": 0.82, "Te 5s": 0.005, "Te 5p": 0.15}}, "structure": {"cell": {"a": 15.026, "b": 3.92, "c": 9.538, "beta": 107.63}, "sites": [["Zr", "4i", 0.3342, 0, 0.6692], ["Ti", "2a", 0, 0, 0], ["Te", "4i", 0.0203, 0, 0.3015], ["Te", "4i", 0.3116, 0, 0.3554], ["Te", "4i", 0.3638, 0, 0.9816]], "relaxed_in": "r²SCAN+rVV10", "starting_structure": "a calculated one from the Alexandria database"}, "ground_state": {"method": "r²SCAN+rVV10", "program": "our DFT code", "energy_above_hull_meV_per_atom": 12, "magnetic_order": "none"}, "notes_on_the_results": {"notes": ["Part of Zr 4d lies far down, among the s bands, which pull its lower mark down to −7.6 eV, and can pull its centre too, which comes out at −2.81 eV, so neither is given as a value.", "Within 1.5 eV of the Fermi level the density of states, per eV and atom and averaged over about 0.1 eV, is highest (0.99) at +0.60 eV. Within 1.5 eV of the Fermi level it is lowest (0.18) at −0.20 eV."]}, "run_times": {"this_property": ["Our DFT code, r²SCAN+rVV10 single point with density of states (9 atoms, 324 k-points, 2,312-point k-mesh for the density of states): 72 s on 16 vCPUs (AMD EPYC)."]}}